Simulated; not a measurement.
{"formula": "Cr2UO6", "space_group": "P-31m", "property": "dielectric response", "method": {"name": "r²SCAN+U (U = 1 eV on Cr and 1 eV on uranium) finite displacements for the vibrations and the Born charges, by forces and Berry phases, and HSE06 perturbation theory for the electronic permittivity, at 0 K, in its magnetic order", "program": "dft", "known_error": "In our tests of this method on magnetic insulators in which HSE06 gave a value, most of them with a U, the electronic permittivity was typically 5% from the measured one (12 crystals, whose mean errors reached 10%), and the static one typically 7% (15, many measured at room temperature, whose mean errors reached 21%)."}, "notes": ["Perturbation theory here doesn't take r²SCAN with spin, so the electronic permittivity is HSE06's, on the same structure.", "The indices and the reflectance, at normal incidence, hold well below the gap and above the vibrations, and the polarisability is by Clausius and Mossotti's relation. A single permittivity is a mean over directions, and the single index and the reflectance follow from the mean electronic permittivity. The principal indices are listed lowest first, and the birefringence is their spread.", "Tensors have x along a and y in the plane of a and b, and a Born tensor is that of the atom at its site's listed position, with a row for each direction of the field.", "The listed frequencies are harmonic, at Γ and transverse, with each degenerate set given once. Stability away from Γ wasn't calculated.", "The values leave out spin–orbit coupling.", "The remaining notes are on the crystal's structure and ground state.", "The measured crystal that matches it was made under high pressure, and may be only metastable at normal pressure.", "In our tests on oxides, the gap in r²SCAN with a U missed measured ones by 0.5 eV on average, and was about as often too wide as too narrow.", "With spin–orbit coupling a gap in r²SCAN+U is usually too narrow, so it needn't be nearer the real one than the gap without.", "r²SCAN+U can choose the wrong magnetic order, or give one to a crystal that really has none."], "caution": "Some of these results are doubtful; see the notes after them.", "structure": {"cell": {"a": 4.991, "c": 4.651}, "sites": [["Cr", "2c", "1/3", "2/3", 0], ["U", "1b", 0, 0, 0.5], ["O", "6k", 0.3405, 0, 0.2343]], "relaxed_in": "r²SCAN+U (U = 1 eV on Cr and 1 eV on uranium)", "starting_structure": "a measured one from the Crystallography Open Database"}, "values": {"static_permittivity": 14.8, "electronic_permittivity": 5.87, "ionic_permittivity": 8.94, "refractive_index": 2.42, "principal_refractive_indices": [2.4, 2.4, 2.469], "birefringence": 0.069, "reflectance_below_the_gap": 0.173, "electronic_polarisability_Å3_per_formula_unit": 14.8, "static_permittivity_tensor": [[13.4, 0, 0], [0, 13.4, 0], [0, 0, 17.6]], "electronic_permittivity_tensor": [[5.76, 0, 0], [0, 5.76, 0], [0, 0, 6.1]], "born_charges_e": [{"site": "Cr", "mean": 3.5, "tensor": [[3.55, 0, 0], [0, 3.55, 0], [0, 0, 3.39]]}, {"site": "U", "mean": 7.39, "tensor": [[6.89, 0, 0], [0, 6.89, 0], [0, 0, 8.4]]}, {"site": "O", "mean": -2.4, "tensor": [[-2.82, 0, 1.63], [0, -1.84, 0], [1.95, 0, -2.53]]}], "infrared_active_frequencies_cm-1": [202, 232, 322, 380, 461, 471, 541], "permittivity_that_each_adds": [0.28, 0.62, 0.49, 0.28, 3.26, 2.48, 1.53], "other_optical_frequencies_cm-1": [231, 272, 365, 412, 434, 447, 465, 549, 728], "highest_polar_longitudinal_frequency_cm-1": 758}, "ground_state": {"method": "r²SCAN+U", "program": "dft", "energy_above_hull_meV_per_atom": 0, "magnetic_order": "antiferromagnetic"}, "notes_on_the_results": {"notes": ["Of the 8.94 that the ions add to the mean permittivity, 3.26 comes from the vibration at 461 cm⁻¹ (kinetic energy 73% O and 26% Cr), 2.48 from that at 471 cm⁻¹ (72% O and 28% Cr) and 1.53 from that at 541 cm⁻¹ (97% O). The lowest vibration that adds 0.1 or more is at 202 cm⁻¹ (61% O and 30% U), and adds 0.28. The polar vibrations' mean frequency, weighted by what each adds and taken over inverse squares, is 397 cm⁻¹.", "The lowest optical vibration's kinetic energy is 61% O and 30% U, and the highest one's 100% O.", "Where the gap without exact exchange is narrow or closed, as it is here, HSE06's electronic permittivity can be far off.", "The structure's symmetry forbids piezoelectricity.", "For comparison, the crystal was relaxed again and calculated wholly in PBEsol, with a U of 2.8 eV on Cr. Its volume there is 0.9% smaller. Its gap on the k-mesh is then 1.29 eV. That gives a mean electronic permittivity of 7.79 and a static one of 16.6, with the lowest vibration at 191 cm⁻¹. That relaxation, and any run in PBEsol with phonons or Berry phases, count in this record's times, but not in its values."]}, "run_times": {"this_property": ["r²SCAN+U finite-difference Γ-point phonons with their ground state (18 atoms, 150 k-points, spin-polarised): 4.6 min on 16 vCPUs (AMD EPYC).", "r²SCAN+U single point with Berry-phase polarisation, 7 runs (18 atoms, 256 k-points, spin-polarised): 48 s to 3.3 min each on 16 vCPUs, summing to 18 min.", "HSE06 single point (18 atoms, 48 k-points, spin-polarised): 2.3 min on 16 vCPUs (AMD EPYC).", "HSE06 DFPT permittivity and Born charges with their ground state (18 atoms, 48 k-points, spin-polarised): 9.6 min on 32 vCPUs (AMD EPYC).", "PBEsol+U single point, 2 runs (18 atoms, spin-polarised): 9 s (48 k-points) and 29 s (256 k-points) on 4 vCPUs (AMD EPYC).", "PBEsol+U relaxation (18 atoms, 48 k-points, spin-polarised, 6 steps): 26 s on 4 vCPUs (AMD EPYC).", "PBEsol+U single point with band energies, 2 runs (18 atoms, 256 k-points, spin-polarised): 10 s (bands at 28 k-points) and 14 s (bands at 56 k-points) on 16 vCPUs (AMD EPYC).", "PBEsol+U DFPT Γ-point phonons, permittivity and Born charges with their ground state (18 atoms, 150 k-points, 600-point k-mesh for the field's response in a reduced basis, spin-polarised): 15 min on 16 vCPUs (AMD EPYC).", "Together these used 16 vCPU-hours."]}}